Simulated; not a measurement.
{"formula": "LaSc(BO3)2", "space_group": "R-3", "property": "Seebeck coefficient against doping and temperature", "of": {"carriers": "electrons"}, "method": {"name": "Boltzmann equation at a constant relaxation time, on r²SCAN's bands with spin–orbit coupling", "program": "The DFT code and BoltzTraP2 26.3.1", "known_error": "In our only tests with gaps over 1 eV in r²SCAN, on three oxides and TiCoSb, whose gaps reach 2.2 eV, it fell short of all 14 measured coefficients, typically by a third."}, "notes": ["BoltzTraP2 interpolated the bands from 113 k-points that symmetry leaves distinct, and misses further points near the edges by about 1 meV.", "Each mass is that of one parabolic band with as many electrons and the same conductivity or Seebeck coefficient.", "The values without an axis are for grains of all orientations side by side.", "While one sign of carrier conducts, the coefficient depends on how the relaxation time changes with energy, and not on its length. The second set of values has scattering in proportion to the density of states, which in doped crystals missed measurements by more, nearly always falling short, and sometimes had the wrong sign.", "Doping only moves the Fermi level in the static crystal's bands, which is crude at 10²¹ per cm³. Phonon drag and polarons are left out, and whether the crystal can be so doped or so heated isn't calculated.", "The remaining notes are on the crystal's structure and ground state.", "The gap in r²SCAN is typically 20 to 30% too narrow, by our tests."], "caution": "Some of these results are doubtful; see the notes after them.", "structure": {"cell": {"a": 4.978, "c": 16.524}, "sites": [["La", "3a", 0, 0, 0], ["Sc", "3b", 0, 0, 0.5], ["B", "6c", 0, 0, 0.2413], ["O", "18f", 0.0379, 0.4145, 0.9101]], "relaxed_in": "r²SCAN", "starting_structure": "a calculated one, made by putting other elements into a structure from the Materials Project or the Crystallography Open Database and relaxing it with the learned potential PET-OMat"}, "values": {"net_doping_per_cm3": [1e+18, 1e+19, 1e+20, 1e+21], "seebeck_coefficient_microvolt_per_K": {"300 K": [-828, -630, -431, -232], "600 K": [-885, -687, -488, -290], "900 K": [-919, -721, -523, -324]}, "seebeck_coefficient_with_scattering_by_density_of_states_microvolt_per_K": {"300 K": [-787, -589, -391, -196], "600 K": [-867, -669, -471, -273], "900 K": [-910, -712, -514, -316]}, "seebeck_coefficient_by_axis_microvolt_per_K": {"a": {"300 K": [-822, -624, -426, -227], "600 K": [-880, -682, -483, -284], "900 K": [-915, -717, -519, -320]}, "c": {"300 K": [-845, -647, -448, -250], "600 K": [-898, -700, -502, -303], "900 K": [-930, -732, -533, -335]}}, "conductivity_over_relaxation_time_1e18_per_ohm_m_s": {"300 K": [0.0017, 0.017, 0.17, 1.6], "600 K": [0.00082, 0.0082, 0.082, 0.78], "900 K": [0.00054, 0.0054, 0.054, 0.52]}, "conductivity_over_relaxation_time_by_axis_1e18_per_ohm_m_s": {"a": {"300 K": [0.0019, 0.019, 0.19, 1.7], "600 K": [0.00089, 0.0089, 0.089, 0.85], "900 K": [0.00057, 0.0057, 0.057, 0.55]}, "c": {"300 K": [0.0012, 0.012, 0.12, 1.2], "600 K": [0.00068, 0.0068, 0.068, 0.66], "900 K": [0.00047, 0.0047, 0.047, 0.46]}}, "fermi_level_above_the_conduction_band_bottom_eV": {"300 K": [-0.21, -0.15, -0.09, -0.02], "600 K": [-0.46, -0.35, -0.23, -0.1], "900 K": [-0.74, -0.56, -0.38, -0.2]}, "conductivity_mass_in_electron_masses": {"300 K": [17, 17, 17, 18], "600 K": [34, 34, 34, 36], "900 K": [52, 52, 53, 54]}, "seebeck_mass_in_electron_masses": {"300 K": [13, 13, 13, 13], "600 K": [10, 10, 10, 10], "900 K": [9.0, 9.0, 9.0, 8.9]}, "highest_power_factor_over_relaxation_time_1e10_W_per_m_K2_s": {"300 K": 8.4, "600 K": 6.6, "900 K": 5.5}, "doping_at_that_power_factor_per_cm3": {"300 K": 1e+21, "600 K": 1e+21, "900 K": 1e+21}, "seebeck_coefficient_at_that_power_factor_microvolt_per_K": {"300 K": -232, "600 K": -290, "900 K": -324}, "gap_of_these_bands_eV": 5.23}, "ground_state": {"method": "r²SCAN", "program": "dft", "energy_above_hull_meV_per_atom": 16, "magnetic_order": "none"}, "notes_on_the_results": {"notes": ["The electrons are so heavy that they may hop rather than move in bands, which the calculation assumes.", "The bands have a gap of 5.23 eV, against a gap of 5.24 eV without spin–orbit coupling. r²SCAN puts empty f bands too low and filled ones too high, so these results would be unreliable if the narrow f bands of La lay near a band edge, which this calculation doesn't tell.", "Within 0.3 eV of their bottom, the conduction bands have minima at the zone-boundary point k = (0.5, 0, 0.5) (3 valleys), at Γ (one valley, 0.01 eV higher), at the zone-boundary point k = (0.5, 0, 0.5) (one valley, 0.10 eV higher), at the zone-boundary point k = (0.5, 0, 0.5) (one valley, 0.16 eV higher) and further off at other points. Here k is in the reciprocal axes of the conventional cell. Valleys with a barrier of under 15 meV between them count as one.", "The highest power factor is sought among the dopings of 10¹⁷ to 10²¹ per cm³ that give the coefficient the carriers' own sign, and leave the Fermi level within 0.5 eV of the gap. At 300, 600 and 900 K it is still rising at one of those limits."]}, "run_times": {"this_property": ["r²SCAN+SOC single point with band energies, 2 runs (10 atoms, 81 k-points): 10 s (bands at 79 k-points) and 11 s (bands at 70 k-points) on 16 vCPUs (AMD EPYC).", "BoltzTraP2, band interpolation and Boltzmann transport (10 atoms, 16 bands, 113 irreducible k-points): 8 s on 4 vCPUs (AMD EPYC).", "BoltzTraP2, band interpolation and search for valleys (10 atoms, 16 bands, 113 irreducible k-points): 2 s on 4 vCPUs (AMD EPYC).", "Together these used 6.3 vCPU-minutes."]}}